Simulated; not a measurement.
{"material": "β-Al₀.₅Ga₁.₅O₃/β-Al₀.₇₅Ga₁.₂₅O₃ on β-Al₀.₅Ga₁.₅O₃(001)", "family": "junctions of β-Ga₂O₃'s alloys", "design": {"substrate": "beta-Al0.5Ga1.5O3", "face": "001", "first": "beta-Al0.5Ga1.5O3", "second": "beta-Al0.75Ga1.25O3"}, "junction": "β-Al₀.₅Ga₁.₅O₃/β-Al₀.₇₅Ga₁.₂₅O₃ on β-Al₀.₅Ga₁.₅O₃(001)", "structure": "β-gallia", "substrate": "β-Al₀.₅Ga₁.₅O₃", "face": "(001)", "method": {"program": "dft", "version": "0.2.0 for most permittivities and relaxations of superlattices", "settings": "PAW at 520 eV. Each layer is relaxed in r²SCAN as a strained bulk crystal. Its band edges are those of a dielectric-dependent hybrid, which is PBE0 with its share of exact exchange set once to the inverse of the layer's electronic permittivity in r²SCAN. r²SCAN adds the shifts from a finer k-mesh and from spin–orbit coupling. The potentials at the atoms of an r²SCAN superlattice line up the two layers, whose middles are held while the interfaces relax, and the barriers are the mean of its two interfaces'."}, "check_against_measurements": {"summary": "The barrier for electrons was compared with 10 measured junctions of β-(Al,Ga)₂O₃ on β-Ga₂O₃ (Bhuiyan et al., 2020, 2021 and 2023; Wakabayashi et al., 2018), each a valence offset from photoemission plus measured gaps, with up to 52% Al, which was rounded to eighths. Its mean error was 0.07 eV in a value and 0.12 eV in a change between two junctions, but nine of the ten come from one laboratory and are uncertain by 0.15 to 0.2 eV, and four are on (100), which isn't offered here since its calculated value depends by up to 0.2 eV on where the alloy's cell is cut. The barrier for holes, on which the type of alignment rests, failed its check, and the face's effect, alloys with In or more Al, other substrates and the gaps are unchecked.", "properties": {"barrier for electrons": {"bar": "met", "least_change_taken_as_resolved": "0.2 eV"}}, "failed": {"barrier for holes": "an error in a change of 0.133 eV, against a bar of 0.06 and 0.125 for predicting no change"}}, "warnings": "An alloy is one small ordered cell, the interfaces are undoped, and the atoms don't vibrate. Whether a layer could be grown, or would relax its strain, separate or take another structure, is untested.", "definitions": "The barrier for electrons is the second layer's conduction edge less the first's, and that for holes is the first's valence edge less the second's. Of the four methods, the last is the result, and the only one that the check against measurements speaks of. The substrate only sets the lattice in the plane. Strain is positive under tension, against a lattice that in an alloy is interpolated linearly between calculated ones.", "barriers_from_the_first_layer_into_the_second_eV": {"r²SCAN": {"electrons": 0.211, "holes": 0.021}, "HSE06": {"electrons": 0.202, "holes": 0.03}, "dielectric-dependent hybrid": {"electrons": 0.235, "holes": 0.086}, "that hybrid with spin–orbit coupling": {"electrons": 0.235, "holes": 0.086}}, "calculated_alignment": "between straddling and staggered, as one barrier is under 0.1 eV", "layers": [{"material": "β-Al₀.₅Ga₁.₅O₃", "is_an_ordered_model_of_an_alloy": true, "strains_along_the_cell_vectors_in_the_plane_percent": [0.0, 0.0], "principal_strains_in_the_plane_percent": [0.0, 0.0], "strain_along_the_growth_percent": -0.04, "mean_bonds_A": {"Al–O": 1.941, "Ga–O": 1.989, "Ga–O in tetrahedra": 1.843}, "electronic_permittivity_r2scan": 3.56, "share_of_exact_exchange": 0.281, "orbitals_of_the_edges_r2scan": {"valence": {"O 2p": 0.984, "Ga 3d": 0.011}, "conduction": {"O 2s": 0.307, "O 2p": 0.046, "Al 3s": 0.075, "Ga 4s": 0.56, "Ga 4p": 0.012}}, "gap_eV": {"r²SCAN": 3.371, "HSE06": 4.501, "dielectric-dependent hybrid": 5.546, "that hybrid with spin–orbit coupling": 5.547}, "structure_before_relaxing_A": {"symbols": ["O", "O", "O", "O", "O", "O", "O", "O", "O", "O", "O", "O", "Al", "Ga", "Al", "Ga", "Ga", "Ga", "Ga", "Ga"], "cell": [[12.142, 0.0, 0.0], [0.0, 3.007, 0.0], [-1.381025, 0.0, 5.593022]], "positions": [[1.851517, 0.0, 0.615232], [7.922517, 1.5035, 0.615232], [5.667508, 0.0, 1.437407], [11.738508, 1.5035, 1.437407], [9.437926, 0.0, 2.44415], [3.366926, 1.5035, 2.44415], [1.323049, 0.0, 3.148871], [7.394049, 1.5035, 3.148871], [5.093466, 0.0, 4.155615], [-0.977534, 1.5035, 4.155615], [8.909457, 0.0, 4.977789], [2.838457, 1.5035, 4.977789], [7.580078, 0.0, 1.756209], [1.509078, 1.5035, 1.756209], [3.180897, 0.0, 3.836813], [9.251897, 1.5035, 3.836813], [10.76611, 0.0, 1.146569], [4.69511, 1.5035, 1.146569], [-0.005135, 0.0, 4.446452], [6.065865, 1.5035, 4.446452]]}, "structure_after_relaxing_A": {"symbols": ["O", "O", "O", "O", "O", "O", "O", "O", "O", "O", "O", "O", "Al", "Ga", "Al", "Ga", "Ga", "Ga", "Ga", "Ga"], "cell": [[12.142, 0.0, 0.0], [0.0, 3.007, 0.0], [-1.398956, 0.0, 5.590977]], "positions": [[1.877135, 0.0, 0.618716], [7.864359, 1.5035, 0.645407], [5.711244, -0.0, 1.439078], [11.747509, 1.5035, 1.44477], [9.363548, 0.0, 2.403462], [3.390356, 1.5035, 2.484016], [1.379497, -0.0, 3.187515], [7.352688, 1.5035, 3.106961], [5.0318, 0.0, 4.151899], [-1.004464, 1.5035, 4.146208], [8.865909, -0.0, 4.972262], [2.878685, 1.5035, 4.94557], [7.536525, -0.0, 1.753501], [1.518086, 1.5035, 1.78047], [3.20652, 0.0, 3.837476], [9.224958, 1.5035, 3.810507], [10.737857, 0.0, 1.147074], [4.699772, 1.5035, 1.14132], [0.005188, -0.0, 4.443904], [6.043272, 1.5035, 4.449657]]}}, {"material": "β-Al₀.₇₅Ga₁.₂₅O₃", "is_an_ordered_model_of_an_alloy": true, "strains_along_the_cell_vectors_in_the_plane_percent": [0.46, 0.53], "principal_strains_in_the_plane_percent": [0.46, 0.53], "strain_along_the_growth_percent": -0.39, "mean_bonds_A": {"Al–O": 1.941, "Ga–O": 1.992, "Ga–O in tetrahedra": 1.846}, "electronic_permittivity_r2scan": 3.45, "share_of_exact_exchange": 0.289, "orbitals_of_the_edges_r2scan": {"valence": {"O 2p": 0.98, "Ga 4p": 0.008}, "conduction": {"O 2s": 0.308, "O 2p": 0.051, "Al 3s": 0.133, "Ga 4s": 0.497, "Ga 4p": 0.009}}, "gap_eV": {"r²SCAN": 3.602, "HSE06": 4.733, "dielectric-dependent hybrid": 5.868, "that hybrid with spin–orbit coupling": 5.868}, "structure_before_relaxing_A": {"symbols": ["O", "O", "O", "O", "O", "O", "O", "O", "O", "O", "O", "O", "Al", "Al", "Al", "Ga", "Ga", "Ga", "Ga", "Ga"], "cell": [[12.142, 0.0, 0.0], [0.0, 3.007, 0.0], [-1.374317, 0.0, 5.553356]], "positions": [[1.852255, 0.0, 0.610869], [7.923255, 1.5035, 0.610869], [5.669233, 0.0, 1.427213], [11.740233, 1.5035, 1.427213], [9.440858, 0.0, 2.426817], [3.369858, 1.5035, 2.426817], [1.326826, 0.0, 3.12654], [7.397826, 1.5035, 3.12654], [5.098451, 0.0, 4.126144], [-0.972549, 1.5035, 4.126144], [8.915428, 0.0, 4.942487], [2.844428, 1.5035, 4.942487], [7.582185, 0.0, 1.743754], [1.511185, 1.5035, 1.743754], [3.185499, 0.0, 3.809603], [9.256499, 1.5035, 3.809603], [10.767485, 0.0, 1.138438], [4.696485, 1.5035, 1.138438], [0.000198, 0.0, 4.414918], [6.071198, 1.5035, 4.414918]]}, "structure_after_relaxing_A": {"symbols": ["O", "O", "O", "O", "O", "O", "O", "O", "O", "O", "O", "O", "Al", "Al", "Al", "Ga", "Ga", "Ga", "Ga", "Ga"], "cell": [[12.142, 0.0, 0.0], [0.0, 3.007, 0.0], [-1.412011, 0.0, 5.548099]], "positions": [[1.831925, 0.0, 0.666479], [7.848498, 1.5035, 0.6295], [5.698442, 0.0, 1.426345], [11.814676, 1.5035, 1.457883], [9.376279, 0.0, 2.38338], [3.325556, 1.5035, 2.425727], [1.358662, 0.0, 3.124], [7.354118, 1.5035, 3.086882], [4.99525, 0.0, 4.095665], [-0.993959, 1.5035, 4.121655], [8.884372, 0.0, 4.957716], [2.838871, 1.5035, 4.893411], [7.539575, 0.0, 1.734055], [1.515917, 1.5035, 1.772174], [3.167516, 0.0, 3.784011], [9.234691, 1.5035, 3.797207], [10.79502, 0.0, 1.169947], [4.683179, 1.5035, 1.129076], [0.017679, 0.0, 4.430088], [6.013619, 1.5035, 4.395783]]}}], "superlattice": {"thicknesses_A": {"β-Al₀.₅Ga₁.₅O₃": 14.0, "β-Al₀.₇₅Ga₁.₂₅O₃": 13.9}, "atoms_held": [1, 4, 7, 10, 13, 16, 19, 21, 23, 25, 26, 28, 31, 34, 37, 39, 41, 44, 46, 48, 51, 53, 54, 56, 58, 60, 63, 66, 69, 72, 75, 78, 80, 82, 85, 88, 91, 93, 95, 98], "structure_before_relaxing_A": {"symbols": ["O", "O", "O", "O", "O", "O", "O", "O", "O", "O", "O", "O", "O", "O", "O", "O", "O", "O", "O", "O", "O", "O", "O", "O", "O", "O", "O", "O", "O", "O", "Al", "Al", "Al", "Ga", "Ga", "Ga", "Al", "Al", "Ga", "Ga", "Ga", "Ga", "Ga", "Ga", "Ga", "Ga", "Ga", "Ga", "Ga", "Ga", "O", "O", "O", "O", "O", "O", "O", "O", "O", "O", "O", "O", "O", "O", "O", "O", "O", "O", "O", "O", "O", "O", "O", "O", "O", "O", "O", "O", "O", "O", "Al", "Al", "Al", "Al", "Al", "Al", "Al", "Ga", "Ga", "Ga", "Ga", "Ga", "Ga", "Ga", "Ga", "Ga", "Ga", "Ga", "Ga", "Ga"], "cell": [[12.142, 0.0, 0.0], [0.0, 3.007, 0.0], [5.114582, 0.0, 27.84769]], "positions": [[1.877135, 0.0, 0.618716], [12.620179, 0.0, 6.209693], [11.221223, 0.0, 11.80067], [7.864359, 1.5035, 0.645407], [6.465403, 1.5035, 6.236384], [5.066447, 1.5035, 11.827361], [5.711244, 0.0, 1.439078], [4.312288, 0.0, 7.030055], [2.913332, 0.0, 12.621032], [11.747509, 1.5035, 1.44477], [10.348553, 1.5035, 7.035747], [8.949597, 1.5035, 12.626724], [9.363548, 0.0, 2.403462], [7.964592, 0.0, 7.994439], [6.565636, 0.0, 13.585416], [3.390356, 1.5035, 2.484016], [1.9914, 1.5035, 8.074993], [12.734444, 1.5035, 13.66597], [1.379497, 0.0, 3.187515], [12.122541, 0.0, 8.778492], [7.352688, 1.5035, 3.106961], [5.953732, 1.5035, 8.697938], [5.0318, 0.0, 4.151899], [3.632844, 0.0, 9.742876], [11.137536, 1.5035, 4.146208], [9.73858, 1.5035, 9.737185], [8.865909, 0.0, 4.972262], [7.466953, 0.0, 10.563239], [2.878685, 1.5035, 4.94557], [13.621729, 1.5035, 10.536547], [7.536525, 0.0, 1.753501], [6.137569, 0.0, 7.344478], [4.738613, 0.0, 12.935455], [1.518086, 1.5035, 1.78047], [12.26113, 1.5035, 7.371447], [10.862174, 1.5035, 12.962424], [3.20652, 0.0, 3.837476], [1.807564, 0.0, 9.428453], [9.224958, 1.5035, 3.810507], [7.826002, 1.5035, 9.401484], [10.737857, 0.0, 1.147074], [9.338901, 0.0, 6.738051], [7.939945, 0.0, 12.329028], [4.699772, 1.5035, 1.14132], [3.300816, 1.5035, 6.732297], [14.04386, 1.5035, 12.323274], [12.147188, 0.0, 4.443904], [10.748232, 0.0, 10.034881], [6.043272, 1.5035, 4.449657], [4.644316, 1.5035, 10.040634], [9.77053, 0.0, 17.417971], [8.358519, 0.0, 22.96607], [3.645103, 1.5035, 17.380992], [14.375092, 1.5035, 22.929091], [13.637047, 0.0, 18.177837], [12.225036, 0.0, 23.725936], [7.611281, 1.5035, 18.209375], [6.19927, 1.5035, 23.757474], [5.172884, 0.0, 19.134872], [15.902873, 0.0, 24.682971], [11.264161, 1.5035, 19.177219], [9.85215, 1.5035, 24.725318], [10.709278, 0.0, 14.327393], [9.297267, 0.0, 19.875492], [7.885256, 0.0, 25.423591], [4.562734, 1.5035, 14.290275], [15.292723, 1.5035, 19.838374], [13.880712, 1.5035, 25.386473], [14.345866, 0.0, 15.299058], [12.933855, 0.0, 20.847157], [11.521844, 0.0, 26.395256], [8.356657, 1.5035, 15.325048], [6.944646, 1.5035, 20.873147], [5.532635, 1.5035, 26.421246], [6.092988, 0.0, 16.161109], [4.680977, 0.0, 21.709208], [15.410966, 0.0, 27.257307], [12.189487, 1.5035, 16.096804], [10.777476, 1.5035, 21.644903], [9.365465, 1.5035, 27.193002], [15.47818, 0.0, 18.485547], [14.066169, 0.0, 24.033646], [9.454522, 1.5035, 18.523666], [8.042511, 1.5035, 24.071765], [12.518132, 0.0, 14.987404], [11.106121, 0.0, 20.535503], [9.69411, 0.0, 26.083602], [6.443307, 1.5035, 15.0006], [5.031296, 1.5035, 20.548699], [15.761285, 1.5035, 26.096798], [6.591625, 0.0, 17.921439], [5.179614, 0.0, 23.469538], [12.621784, 1.5035, 17.880568], [11.209773, 1.5035, 23.428667], [9.368295, 0.0, 15.633481], [7.956284, 0.0, 21.18158], [6.544273, 0.0, 26.729679], [3.222235, 1.5035, 15.599176], [13.952224, 1.5035, 21.147275], [12.540213, 1.5035, 26.695374]]}, "structure_after_relaxing_A": {"symbols": ["O", "O", "O", "O", "O", "O", "O", "O", "O", "O", "O", "O", "O", "O", "O", "O", "O", "O", "O", "O", "O", "O", "O", "O", "O", "O", "O", "O", "O", "O", "Al", "Al", "Al", "Ga", "Ga", "Ga", "Al", "Al", "Ga", "Ga", "Ga", "Ga", "Ga", "Ga", "Ga", "Ga", "Ga", "Ga", "Ga", "Ga", "O", "O", "O", "O", "O", "O", "O", "O", "O", "O", "O", "O", "O", "O", "O", "O", "O", "O", "O", "O", "O", "O", "O", "O", "O", "O", "O", "O", "O", "O", "Al", "Al", "Al", "Al", "Al", "Al", "Al", "Ga", "Ga", "Ga", "Ga", "Ga", "Ga", "Ga", "Ga", "Ga", "Ga", "Ga", "Ga", "Ga"], "cell": [[12.142, 0.0, 0.0], [0.0, 3.007, 0.0], [5.114582, 0.0, 27.84769]], "positions": [[1.887905, 0.0, 0.623002], [12.620179, 0.0, 6.209693], [11.216964, 0.0, 11.796735], [7.855466, 1.5035, 0.645532], [6.465403, 1.5035, 6.236384], [5.070287, 1.5035, 11.824847], [5.706825, 0.0, 1.435903], [4.312288, 0.0, 7.030055], [2.917044, 0.0, 12.615937], [11.753832, 1.5035, 1.456061], [10.348553, 1.5035, 7.035747], [8.944341, 1.5035, 12.613514], [9.362097, -0.0, 2.404945], [7.964592, 0.0, 7.994439], [6.565328, 0.0, 13.584447], [3.39182, 1.5035, 2.487205], [1.9914, 1.5035, 8.074993], [12.728209, 1.5035, 13.650108], [1.381212, -0.0, 3.189346], [12.122541, 0.0, 8.778492], [7.350991, 1.5035, 3.106185], [5.953732, 1.5035, 8.697938], [5.032391, 0.0, 4.151902], [3.632844, 0.0, 9.742876], [11.136751, 1.5035, 4.146957], [9.73858, 1.5035, 9.737185], [8.865909, 0.0, 4.972262], [7.463646, 0.0, 10.55948], [2.878685, 1.5035, 4.94557], [13.622207, 1.5035, 10.533384], [7.533027, -0.0, 1.754721], [6.137569, 0.0, 7.344478], [4.744193, 0.0, 12.933033], [1.521935, 1.5035, 1.783361], [12.26113, 1.5035, 7.371447], [10.850552, 1.5035, 12.955268], [3.207378, -0.0, 3.839944], [1.807564, 0.0, 9.428453], [9.223836, 1.5035, 3.812268], [7.826002, 1.5035, 9.401484], [10.744945, -0.0, 1.159148], [9.338901, 0.0, 6.738051], [7.935319, 0.0, 12.326185], [4.694942, 1.5035, 1.140378], [3.300816, 1.5035, 6.732297], [14.045935, 1.5035, 12.318413], [12.147188, 0.0, 4.443904], [10.74696, 0.0, 10.033226], [6.043272, 1.5035, 4.449657], [4.644793, 1.5035, 10.039998], [9.765176, -0.0, 17.419329], [8.358519, 0.0, 22.96607], [3.650964, 1.5035, 17.38602], [14.375092, 1.5035, 22.929091], [13.637047, 0.0, 18.177837], [12.22337, 0.0, 23.724408], [7.611281, 1.5035, 18.209375], [6.199756, 1.5035, 23.764905], [5.172884, 0.0, 19.134872], [15.900597, 0.0, 24.680615], [11.264161, 1.5035, 19.177219], [9.85651, 1.5035, 24.729226], [10.713901, -0.0, 14.360123], [9.297267, 0.0, 19.875492], [7.890744, 0.0, 25.421005], [4.559227, 1.5035, 14.285581], [15.292723, 1.5035, 19.838374], [13.875095, 1.5035, 25.382382], [14.361217, -0.0, 15.309962], [12.933855, 0.0, 20.847157], [11.532473, -0.0, 26.402427], [8.349443, 1.5035, 15.314385], [6.944646, 1.5035, 20.873147], [5.518995, 1.5035, 26.424812], [6.091556, 0.0, 16.159206], [4.680977, 0.0, 21.709208], [15.385355, 0.0, 27.244067], [12.201324, 1.5035, 16.10095], [10.777476, 1.5035, 21.644903], [9.382495, 1.5035, 27.200397], [15.47818, 0.0, 18.485547], [14.060937, 0.0, 24.030633], [9.454522, 1.5035, 18.523666], [8.048901, 1.5035, 24.070364], [12.538622, 0.0, 14.995362], [11.106121, 0.0, 20.535503], [9.703389, -0.0, 26.092093], [6.435534, 1.5035, 14.995327], [5.031296, 1.5035, 20.548699], [15.750248, 1.5035, 26.087347], [6.590231, 0.0, 17.919874], [5.179614, 0.0, 23.469538], [12.623601, 1.5035, 17.882469], [11.209773, 1.5035, 23.428667], [9.353207, -0.0, 15.638647], [7.956284, 0.0, 21.18158], [6.53628, 0.0, 26.702812], [3.231266, 1.5035, 15.603644], [13.952224, 1.5035, 21.147275], [12.548226, 1.5035, 26.708387]]}}, "run_times": ["r²SCAN relaxation of a strained layer in the DFT code, 2 runs (20 atoms): 17 to 29 s each on 16 vCPUs (AMD EPYC).", "r²SCAN bands and permittivity of a strained layer in the DFT code, 2 runs (20 atoms): 65 to 79 s each on 16 vCPUs (AMD EPYC).", "r²SCAN, HSE06, dielectric-dependent hybrid and spin–orbit levels of a strained layer in the DFT code, 2 runs (20 atoms): 54 to 119 s each on 16 vCPUs (AMD EPYC, Intel Xeon).", "r²SCAN relaxation of the superlattice (100 atoms): 226 s on 16 vCPUs (Intel Xeon)."]}